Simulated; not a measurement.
{"formula": "CoNi12Rh3", "space_group": "P4/mmm", "property": "magnetocrystalline anisotropy and orbital moments", "method": {"name": "r²SCAN with spin–orbit coupling, in the projected form, by second variation, summed by tetrahedra, without the spins' canting", "program": "dft", "known_error": "On 20 ferromagnetic metals in our tests, given their measured structures and orders, it had the measured easy direction for 16 and the anisotropy constant within a factor of two for 10, but another order can reverse its sign. r²SCAN has no unique form for spins that can tilt. On 60 random magnets with small cells, in the DFT code but with smearing, older PAW data and coarser k-meshes, the spin–orbit part in its multicollinear form, which we trust less, differed from the projected form's by a median of 21%, and had the other sign for 6."}, "notes": ["The anisotropy is for 0 K, and includes the dipolar energy. We haven't tested the orbital moments against measurements.", "An element's sites are numbered as they come in the structure.", "The remaining notes are on the crystal's structure and ground state.", "r²SCAN puts the magnetic metals Cr, Fe and Co too low in energy beside many of their compounds, so one that has been made can seem unstable, most of all where that element is among its competing phases.", "r²SCAN can give a metal moments that are too large, or that the real one lacks, and can choose the wrong order."], "caution": "The crystal's structure or ground state is in some doubt; see the notes after the results.", "values": {"anisotropy_constant_MJ_per_m3": -0.36, "anisotropy_energy_meV_per_magnetic_atom": -0.031, "easy_plane_at_right_angles_to": "c", "direction_is_clear_of_the_k_point_error": true, "field_that_turns_it_out_of_the_plane_T": 0.97, "spin_magnetisation_T": 0.94, "orbital_moments_μB": {"spins along c": {"Co": 0.08, "Ni1": 0.035, "Ni2": 0.05, "Ni3": 0.053, "Ni4": 0.056, "Ni5": 0.066, "Rh1": 0.079, "Rh2": 0.073}, "spins along a": {"Co": 0.083, "Ni1": 0.051, "Ni2": 0.069, "Ni3": 0.065, "Ni4": 0.053, "Ni5": 0.057, "Rh1": 0.078, "Rh2": 0.075}}}, "structure": {"cell": {"a": 3.578, "c": 14.145}, "sites": [["Co", "1a", 0, 0, 0], ["Ni", "1c", 0.5, 0.5, 0], ["Ni", "1d", 0.5, 0.5, 0.5], ["Ni", "2h", 0.5, 0.5, 0.2464], ["Ni", "4i", 0, 0.5, 0.1181], ["Ni", "4i", 0, 0.5, 0.3727], ["Rh", "1b", 0, 0, 0.5], ["Rh", "2g", 0, 0, 0.2451]], "relaxed_in": "r²SCAN", "starting_structure": "a calculated one from the Alexandria database"}, "ground_state": {"method": "r²SCAN", "program": "dft", "energy_above_hull_meV_per_atom": 17, "magnetic_order": "ferromagnetic"}, "notes_on_the_results": {"notes": ["Spin–orbit coupling is added to the collinear state by second variation. In r²SCAN the spin moments within atomic spheres are Co 2.06, Ni1 0.78, Ni2 0.99, Ni3 0.93, Ni4 0.90, Ni5 0.97, Rh1 0.83, Rh2 0.83 μB. The magnetic atoms are taken to be those of Co, Ni1, Ni2, Ni3, Ni4 and Ni5.", "The spins lie in the plane at right angles to c. Along c they cost 0.0314 meV per magnetic atom more, so K = −0.361 MJ/m³, to within about 0.065 from the k-points and how they are summed.", "In meV per magnetic atom, the energy along a less that along c is made of −0.0317 from spin–orbit coupling in second variation with smearing, +0.0007 from removing the smearing and −0.0005 from the dipolar fields between the atoms (without a sample's shape). Half the change in each element's spin–orbit energy is Co +0.0047, Ni −0.0053, Rh −0.0302. That splits what two elements cause together equally between them, and would add up to the first part if second order were exact.", "Orbital moments are means over a site's atoms, projected on orthogonalised (Löwdin) atomic orbitals, in second variation, and positive where parallel to the atom's spin.", "As a magnet it has no easy axis, and so no magnetic hardness.", "The dipolar part is summed over the spin density of the run without spin–orbit coupling. It leaves out each atom's field on itself, taking an atom to be all the points that lie nearest to it. With touching spheres as the atoms, it would be −0.0004 meV per magnetic atom, in place of −0.0005.", "In its projected form, r²SCAN sees the spin density only along the direction that is being tested, so a tilt of the spins away from that direction has no exchange field. Symmetry lets the spins cant when they lie along some of these directions. The projected form leaves out the energy of that canting, which can exceed the whole anisotropy, and reverse its sign.", "The finest k-mesh has 2,904 points. The directions' energies are summed on it by tetrahedra, which have no smearing but converge more slowly with the k-mesh. The density, the spin and orbital moments and the elements' shares have a Gaussian smearing of 0.1 eV. The PAW data and the cutoff, of 561 eV, are the defaults of the DFT code.", "The remaining notes are on the crystal's structure and ground state.", "The ground state leaves out spin–orbit coupling, which is strong on Rh, and can change or remove the moments, and with them the order and any gap."]}, "run_times": {"this_property": ["r²SCAN single point (16 atoms, 363 k-points, spin-polarised): 21 s on 8 vCPUs (Intel Xeon).", "NumPy and SciPy, dipolar sum over the spin density: 4 s on 8 vCPUs (Intel Xeon).", "r²SCAN single point with force-theorem magnetic anisotropy, continued from the converged state (16 atoms, 363 k-points, 2,904-point k-mesh for the non-self-consistent bands, spin-polarised): 4.7 min on 8 vCPUs (Intel Xeon).", "Together these used 41 vCPU-minutes."]}}